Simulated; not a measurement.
{"formula": "Ba3MgRe2O9", "space_group": "P-3m1", "property": "magnetic ordering temperature, exchange couplings and magnons", "method": {"name": "r²SCAN linear response, with a classical Monte Carlo", "program": "The DFT code and UppASD 6.0.2", "known_error": "On insulators it came within a fifth of the measured ordering temperature for 10 of 16 in our first test, but within a quarter for only 3 of 11 in a second, where it gave 0.5 to 5 times the measured one."}, "notes": ["These values belong to the calculated collinear order, which may well not be the real one, and another order would have others.", "The spins are turned slightly, with all the electrons free to relax, and the energy is mapped on E = −Σ J e·e over pairs of unit vectors, so a positive J favours parallel spins.", "The response is on a k-mesh of 72 points, with 312 empty bands and a smearing of 0.05 eV.", "The model leaves out anisotropy, which can hold a collinear order against a small gain.", "The Curie–Weiss temperature is much rougher than an ordering temperature, and can have the wrong sign where couplings compete.", "A coupling's neighbours are the number of such pairs that an atom of its first site has, on average.", "With the same couplings, quantum spins S would have mean-field and Curie–Weiss temperatures (S + 1)/S times as large as these classical ones.", "The values leave out spin–orbit coupling.", "The remaining notes are on the crystal's structure and ground state.", "The ground state's two gaps alone don't show whether spin–orbit coupling has inverted the bands.", "The magnetic orders were compared without spin–orbit coupling, which is strong on Re, and can change which is lowest.", "r²SCAN can choose the wrong magnetic order, or give one to a crystal that really has none."], "caution": "Some of these results are doubtful; see the notes after them.", "values": {"neel_temperature_K": null, "mean_field_temperature_K": null, "curie_weiss_temperature_K": -379, "model_keeps_the_order": false, "magnon_bandwidth_meV": null, "mean_spins_with_what_they_induce_μB": {"Re": 1.5}, "chief_couplings": [{"pair": "Re–Re", "distance_Å": 4.03, "neighbours": 2, "spins": "opposed", "J_meV": -46.3}, {"pair": "Re–Re", "distance_Å": 4.03, "neighbours": 1, "spins": "parallel", "J_meV": 41.4}, {"pair": "Re–Re", "distance_Å": 5.71, "neighbours": 4, "spins": "opposed", "J_meV": -6.2}, {"pair": "Re–Re", "distance_Å": 5.71, "neighbours": 2, "spins": "parallel", "J_meV": 1.0}, {"pair": "Re–Re", "distance_Å": 5.73, "neighbours": 1, "spins": "opposed", "J_meV": -4.1}, {"pair": "Re–Re", "distance_Å": 5.73, "neighbours": 2, "spins": "parallel", "J_meV": 0.5}, {"pair": "Re–Re", "distance_Å": 7.0, "neighbours": 3, "spins": "parallel", "J_meV": -1.9}, {"pair": "Re–Re", "distance_Å": 7.0, "neighbours": 2, "spins": "opposed", "J_meV": 0.3}, {"pair": "Re–Re", "distance_Å": 9.03, "neighbours": 18, "spins": "44% opposed", "J_meV": {"from": -6.0, "to": 0.4}}]}, "structure": {"cell": {"a": 5.712, "c": 7.004}, "sites": [["Ba", "1a", 0, 0, 0], ["Ba", "2d", "1/3", "2/3", 0.342], ["Mg", "1b", 0, 0, 0.5], ["Re", "2d", "1/3", "2/3", 0.8344], ["O", "3e", 0.5, 0, 0], ["O", "6i", 0.1731, 0.8269, 0.6769]], "relaxed_in": "r²SCAN", "starting_structure": "a calculated one, made by putting other elements into a structure from the Materials Project or the Crystallography Open Database and relaxing it with the learned potential PET-OMat"}, "ground_state": {"method": "r²SCAN", "program": "dft", "energy_above_hull_meV_per_atom": 10, "magnetic_order": "antiferromagnetic"}, "notes_on_the_results": {"notes": ["In this calculation it is an insulator, with a gap of 0.18 eV. That is judged on a k-mesh, between whose points so narrow a gap may close.", "All of one atom's couplings add up to: Re +167 meV. In such a sum each counts as positive where it favours this order. The model fades them out between 7 and 14 Å, and each sum is of the faded ones, though the chief couplings are given whole. Pairs that the crystal's symmetry relates have different couplings in this order, which no Heisenberg model on a rigid lattice would give. One cause may be that the order strains the cell, so that the pairs' lengths differ from those listed by up to 0.12 Å. The couplings are therefore averaged for all but the magnons, and then add up to: Re +23.8 meV. In the model, parallel spins lie 61 meV per spin above this order, with the structure held.", "Cooled in UppASD, the model ends in another collinear order, 14 meV per spin below this order. That gain is 54.5% of the cooled state's energy. In that state the Re–Re pairs at 4.03 Å that are parallel in this order have a mean cosine of −1.00, and the Re–Re pairs at 5.71 Å that are opposed in this order have a mean cosine of +1.00.", "In a classical Monte Carlo (UppASD) the cooled state orders at 133 K, against 203 K in mean field. Since that state isn't the collinear order that was calculated, neither of its temperatures is given as a value. Couplings from small turns may not hold so far from the calculated order, so they suggest only that turning some spins would lower it. The order's stiffness depends on distant couplings, which fade out of the model between 7 and 14 Å, so the Monte Carlo's figure is rough.", "The remaining notes are on the crystal's structure and ground state.", "In its magnetic order, a distortion strains the crystal by up to 1.6% and shifts atoms by up to 0.02 Å, which is averaged out in the structure that is given.", "Without a U, the gap in r²SCAN of a compound with moments on an open d shell can be several times too narrow."]}, "run_times": {"this_property": ["r²SCAN single point (30 atoms, 45 k-points, spin-polarised, light settings): 13 s on 16 vCPUs (Intel Xeon).", "r²SCAN single point with exchange couplings (30 atoms, 72 k-points, spin-polarised): 16 min on 16 vCPUs (Intel Xeon).", "UppASD, classical Heisenberg Monte Carlo temperature scan with the model's ground state and spin waves (4 spins and 228 couplings per cell, supercells of some thousands of spins): 29 s on 16 vCPUs (AMD EPYC).", "Together these used 4.4 vCPU-hours."]}}